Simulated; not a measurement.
{"formula": "ScTe", "space_group": "P6_3/mmc", "property": "orbital make-up of the electronic states", "method": {"name": "r²SCAN+rVV10, with Löwdin's projections of the states", "program": "our DFT code", "known_error": "In our tests on 61 crystals, our DFT code and VASP agreed within 0.05 eV on a centre and 1 point on a share nine times in ten, but another choice of orbitals often changes a share by 10 to 60% of itself, and typically moves a centre by 0.1 eV, or by 0.3 for an early metal's d and 0.7 for a metal's p."}, "notes": ["Our DFT code projects the states on free atoms' orbitals, made orthogonal by Löwdin's method, and our own script averages over energy, so counts and shares are approximate.", "A shell's centre is the mean energy of the middle 80% of its filled states, over all its element's atoms, and its marks are the means around their 10% and 90% points. Its count includes its share of the bonds, so a formally empty shell has one too.", "Energies are from the Fermi level, and states are counted down to −17 eV. A shell may have gaps between its marks, so its centre is a mean and needn't be a level. Weight in a distant band can pull a mark far out, and the centre too.", "Densities of states are of both spins, and are converged to about 5%, except beside narrow peaks and in dips. Those at the Fermi level are averaged over about 0.1 eV, so beside a steep edge they take in its tail.", "The rest of the states lies in shells that aren't named, such as most elements' outer s, or in no orbital, as between the atoms. Most metals' empty p shells aren't projected on, so their neighbours' counts and shares take in part of that weight.", "The d shell of Sc is wide enough to take in part of the neighbours' states, so its weight in the filled states and at the Fermi level can be too high.", "These states are calculated without spin–orbit coupling, which would split Te 5p."], "values": {"filled_shells": {"Sc 3d": {"electrons_per_atom": 2.0, "centre_eV": -2.63, "lower_mark_eV": -7.4, "upper_mark_eV": -0.2}, "Te 5s": {"electrons_per_atom": 1.7, "centre_eV": -12.78, "lower_mark_eV": -13.3, "upper_mark_eV": -12.2}, "Te 5p": {"electrons_per_atom": 4.6, "centre_eV": -4.47, "lower_mark_eV": -6.0, "upper_mark_eV": -3.3}}, "states_at_the_fermi_level_per_eV_per_atom": 0.68, "mean_states_per_eV_per_atom_in_ranges_from_the_fermi_level": {"−1.5 to 0 eV": 0.33, "−0.3 to 0 eV": 0.57, "0 to 0.3 eV": 0.89, "0 to 1.5 eV": 1.36}, "shares_at_the_fermi_level_percent": {"Sc 3d": 86, "Te 5p": 3, "the rest": 11}, "states_at_the_fermi_level_per_eV_per_atom_of_its_element": {"Sc 3d": 1.17, "Te 5s": 0.003, "Te 5p": 0.037}}, "structure": {"cell": {"a": 4.116, "c": 6.901}, "sites": [["Sc", "2a", 0, 0, 0], ["Te", "2c", "1/3", "2/3", 0.25]], "relaxed_in": "r²SCAN+rVV10", "starting_structure": "a calculated one from the Materials Project"}, "ground_state": {"method": "r²SCAN+rVV10", "program": "our DFT code", "energy_above_hull_meV_per_atom": 0, "magnetic_order": "none"}, "notes_on_the_results": {"notes": ["Within 1.5 eV of the Fermi level the density of states, per eV and atom and averaged over about 0.1 eV, is highest (2.11) at +1.35 eV. Unaveraged, it is under 0.002, as in a gap or a very light band, from about −1.88 to −1.33 eV.", "The remaining notes are on the crystal's structure and ground state.", "Another structure of this formula, a measured one (COD 2018282) in space group P6_3/mmc too but with its atoms arranged differently, lies 17 meV per atom above the crystal."]}, "run_times": {"this_property": ["Our DFT code, r²SCAN+rVV10 single point with density of states (4 atoms, 500 k-points, 3,240-point k-mesh for the density of states): 11 s on 4 vCPUs (AMD EPYC)."]}}